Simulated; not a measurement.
{"formula": "CdGaAsS", "space_group": "R3m", "property": "surface energy and band edges", "of": {"face": "(0 1 -1 2)", "terminations": ["As, with S at 0.09 Å beneath it as cut", "CdGa, with S at 0.77 Å beneath it as cut"]}, "method": {"name": "r²SCAN on a slab", "program": "dft"}, "notes": ["The cut breaks 3.5 Cd–S (2.56 Å) and 3.5 Ga–As (2.46 Å) bonds per nm², for the two new faces together.", "The slab's two sides differ, so its energy and stress are their means, and any pair of numbers is in the order of the terminations.", "The slab is bare and stoichiometric. A learned potential (PET-OMat) chose its cut."], "caution": "Some of these results are doubtful; see the notes after them.", "values": {"mean_surface_energy_J_per_m2": null, "ionisation_energy_eV": null, "electron_affinity_eV": null}, "structure": {"cell": {"a": 4.05, "c": 20.212}, "sites": [["Cd", "3a", 0, 0, 0], ["Ga", "3a", 0, 0, 0.4996], ["As", "3a", 0, 0, 0.8709], ["S", "3a", 0, 0, 0.3844]], "relaxed_in": "r²SCAN", "starting_structure": "a calculated one, made by putting other elements into a structure from the Materials Project or the Crystallography Open Database and relaxing it with the learned potential PET-OMat", "slab": {"atoms": 56, "thickness_A": 23.2, "surface_cell": {"a": 7.13, "b": 8.1, "gamma": 90.0}}}, "ground_state": {"method": "r²SCAN", "program": "dft", "energy_above_hull_meV_per_atom": 12, "magnetic_order": "none"}, "notes_on_the_results": {"notes": ["As cut, the slab seems to have an electric field inside, from a polar cut or from charge that passes between its sides, and it wasn't relaxed. Another termination of this face needn't have one. Such a field tilts a slab's levels, and makes its energy depend on its thickness. So its figures are unreliable, and none is given as a value.", "The remaining notes are on the crystal's structure and ground state.", "At its size, the gap in r²SCAN is typically 20 to 40% too narrow, by our tests, and can be under half the real one."], "on_the_method": {"known_error": "None applies, since it gives no value."}}, "run_times": {"this_property": ["The learned potential PET-OMat, first guess at the structure, which DFT may not use (4 atoms): 9 s on 4 vCPUs (AMD EPYC).", "The learned potential PET-OMat, screening and relaxations of candidate slabs, 4 runs (at most 128 atoms): from 27 s (1 face) to 2.2 min (12 faces) on 16 vCPUs, summing to 4.4 min.", "r²SCAN relaxation in a fixed cell, 5 runs (cell with vacuum): from 25 s (16 atoms, 36 k-points, 6 steps) to 82 s (40 atoms, 16 k-points, 5 steps) on 16 vCPUs (AMD EPYC), summing to 5.0 min.", "r²SCAN single point, 9 runs: from 28 s (28 atoms, 16 k-points, cell with vacuum) to 3.2 min (56 atoms, 56 k-points, cell with vacuum) on 16 vCPUs (AMD EPYC), summing to 11 min.", "r²SCAN single point, 8 runs: from 15 s (4 atoms, 280 k-points) to 90 s (4 atoms, 2,128 k-points) on 4 vCPUs (AMD EPYC), summing to 5.5 min.", "r²SCAN single point with band energies, 2 runs (cell with vacuum): 75 s (40 atoms, 16 k-points, bands at 20 k-points) and 2.2 min (24 atoms, 112 k-points, bands at 32 k-points) on 16 vCPUs (AMD EPYC).", "r²SCAN single point with band energies (4 atoms, 196 k-points, bands at 1 k-point): 7 s on 4 vCPUs (AMD EPYC).", "HSE06 single point with band energies (4 atoms, 196 k-points, bands at 2 k-points): 26 s on 16 vCPUs (AMD EPYC).", "HSE06 single point, 2 runs (cell with vacuum): 5.2 min (16 atoms, 15 k-points) and 9.5 min (28 atoms, 9 k-points) on 16 vCPUs (AMD EPYC).", "Together these used 11 vCPU-hours.", "These runs were for 4 cuts of its faces together."]}}